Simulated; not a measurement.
{"film": "amorphous SiOₓ with x = 1.5", "guest": "Ag", "charge": "+1", "method": "Plane-wave PAW DFT in our DFT code, at Γ, in fixed periodic cells with one added atom of the guest. Many starts were proposed by a learned potential, and r²SCAN found every structure here, with a cutoff of 330 eV, coarse grids and a held total spin. Energies are single points at those structures, with a free spin and the program's search for lower electronic states, in r²SCAN, r²SCAN+rVV10 and PBEsol at 570 eV, and in HSE06 and DD-PBE0 at 510 eV. (The cutoffs are smooth, and the program's warnings quote their upper ends, 10% higher.) Another method may prefer another site, spin or path than r²SCAN's. DD-PBE0 is PBE0 with 1/ε∞ of exact exchange, here 0.39. A full shell with a wide gap was tested for a magnetic state only in r²SCAN. There is no spin–orbit coupling, and no thermal or zero-point term. A cell's highest filled and lowest empty Kohn–Sham levels are given where they lie at the guest, shifted for its images, which can put them outside the gap.", "cells": "The film is modelled by 5 periodic cells, with no surface, which were chosen from 12 for a low energy and a wide gap. Each was built from chosen groups, with no dangling bond, by Wooten, Winer and Weaire's bond switching on our own rough springs, at a chosen 2.2 g/cm³, so its chemistry is assumed, and a deposited film has more defects. The learned potential PET-MAD-S 1.6 then relaxed each, with or without a brief anneal, and kept whichever of 60 or more local disturbances lowered it, and r²SCAN+rVV10 relaxed it to zero stress. This record uses 2 of them.", "check_against_measurements": "This film and charge haven't been checked. In the method's main check, which it missed, singly charged ions' barriers in SiO₂ and As₂Se₃ were about a quarter too low. Six looser comparisons were from 56% too low to 31% too high, and four disputed or doubtful measurements were missed by factors of 2 to 9.", "known_errors": "Cells' barriers scatter by a median 21% of their mean. A missed chain leaves a barrier too high, and a missed site too low. Searched twice as hard from another seed, 11 barriers under 2.8 eV moved by a mean of 7% (37% at worst). Higher ones are usually too high: 11 moved by a mean of 12% (39% at worst), mostly downwards. The RPA, at r²SCAN's structures, differed from 113 full shells' barriers by a mean of 4%, and VASP's r²SCAN from 14 barriers by 1%. In cells four times as large, 9 barriers at charge +1 moved by a mean of 1.4%, and 3 other saddles weren't found again. Real films have rarer and deeper traps, and other defects, than a few small cells do.", "film_alone": {"atoms_in_a_cell": {"Si": 44, "O": 66}, "density_g_per_cm3": 2.22, "r²SCAN_permittivity_at_Γ_as_a_median_of_three_cells": {"static": 4.45, "optical": 2.58}, "gap_at_Γ_eV": {"r²SCAN": 3.25, "r²SCAN+rVV10": 3.2, "PBEsol": 2.83, "HSE06": 4.02, "DD-PBE0": 5.84}}, "definitions": "A cell's barrier is the highest top on the lowest chain of hops found that takes the guest from its lowest site to a site at least 10 Å away, and counts from the lowest site. The search, in r²SCAN, pulled the guest from the low sites in many directions, ran elastic bands between some of them, converged the saddles that mattered, and relaxed to both sides of each. The other methods were run only at the first site and r²SCAN's one or two highest tops, so they can miss their own highest. It's that atom's own barrier, with no field and no other defect. The charge is the whole cell's, and the barrier has no correction for its images. The film's strain energy is that of its atoms as they stand, with the guest taken away, over the untouched film. Its lasting change compares the last site with the first, each emptied and relaxed. Two of the film's atoms count as bonded up to 0.33 Å over their covalent radii's sum, unless both are Si, Ge, B or P and they share two or more N, O or C neighbours. A bond is listed as broken or made only if their distance also changes by over 0.5 Å, and a metal's contacts with metals, Si or Ge aren't listed.", "this_charge's_mean_energy_over_the_stablest_at_mid-gap_eV": {"r²SCAN": 0.21, "HSE06": 0.01}, "mean_barrier_eV": {"r²SCAN": 0.43, "r²SCAN+rVV10": 0.45, "PBEsol": 0.47, "HSE06": 0.33, "DD-PBE0": 0.32}, "methods_spread_percent_of_r²SCAN's": 35, "methods_agree_on_the_cells'_order": true, "rates": {"about": "log₁₀ of the rate a second of such a move, from each method's mean barrier, with an assumed prefactor of 10¹³ a second, no field, and the film and the charge unchanged. An error of 0.2 eV is 1.5 powers of ten at 400 °C.", "100 °C": {"r²SCAN": 7.2, "r²SCAN+rVV10": 6.9, "PBEsol": 6.7, "HSE06": 8.5, "DD-PBE0": 8.7, "r²SCAN's_slowest_and_fastest_cells": [5.1, 9.4]}, "400 °C": {"r²SCAN": 9.8, "r²SCAN+rVV10": 9.6, "PBEsol": 9.5, "HSE06": 10.5, "DD-PBE0": 10.6, "r²SCAN's_slowest_and_fastest_cells": [8.6, 11.0]}}, "by_cell": {"cell 1": {"search": "88 pulls and 9 bands met 26 sites and 9 converged saddles, in 2,837 force calls, until nothing was left to try.", "barrier_eV": {"r²SCAN": 0.59, "r²SCAN+rVV10": 0.62, "PBEsol": 0.65, "HSE06": 0.42, "DD-PBE0": 0.43, "RPA on r²SCAN's orbitals, at Γ only, with a screening cutoff of 400 eV": 0.53}, "r²SCAN": {"lowest_site": {"film's_bonds_changed": "none", "neighbours_Å": "O 2.41, O 2.41, O 2.42, O 2.49", "cell's_moment_μB": 0, "film's_strain_energy_eV": 0.29, "atoms_within_3.6_Å_of_the_guest_xyz": "O -0.39 1.13 2.10; O -0.47 -2.21 -0.84; O 2.31 -0.44 0.58; O -0.07 2.28 -0.99; O -2.14 -1.72 1.03; O 0.59 0.72 -2.87; Si -2.04 1.37 1.96; Si 0.97 -2.54 -1.58; O -2.19 2.23 0.58; Si 2.83 -1.65 -0.46; Si 0.83 2.23 -2.35; Si -1.61 -2.93 0.11; Si -1.22 3.22 -0.26"}, "highest_top": {"distance_from_the_lowest_site_Å": 2.6, "film's_bonds_changed_since_then": "none", "neighbours_Å": "O 2.36, O 2.40", "cell's_moment_μB": 0, "lowest_empty_level": {"over_the_film's_valence_edge_eV": 1.12, "share_on_the_guest": 0.6}, "film's_strain_energy_eV": 0.31, "atoms_within_3.6_Å_of_the_guest_xyz": "O 0.88 -1.83 1.22; O 2.00 1.10 -0.77; O 2.35 -1.44 -0.88; O 1.33 2.65 1.10; Si 2.40 -2.15 0.61; Si 2.91 -0.05 -1.52; O -2.68 -1.21 -1.46; Si -0.16 -2.56 2.28; Si 2.28 2.61 -0.21; O -0.73 -1.37 3.19"}, "hops": [{"top_eV": 0.59, "neighbours_at_the_top_Å": "O 2.36, O 2.40", "next_site_eV": 0.26, "neighbours_there_Å": "O 2.41, O 2.48, O 2.61, O 2.71", "guest_moves_Å": 4.2, "film's_largest_move_Å": 0.2}, {"top_eV": 0.5, "neighbours_at_the_top_Å": "O 2.48", "next_site_eV": 0.24, "neighbours_there_Å": "O 2.34, O 2.48, O 2.68", "guest_moves_Å": 3.7, "film's_largest_move_Å": 0.1, "lesser_sites_passed": 1}, {"top_eV": 0.4, "neighbours_at_the_top_Å": "O 2.43, O 2.58", "next_site_eV": 0.23, "neighbours_there_Å": "O 2.31, O 2.50, O 2.51, Si 2.58, Si 2.70", "guest_moves_Å": 2.8, "film's_largest_move_Å": 0.3}, {"top_eV": 0.48, "neighbours_at_the_top_Å": "O 2.22, O 2.25, O 2.41, O 2.64", "next_site_eV": 0.29, "neighbours_there_Å": "O 2.50, O 2.51, O 2.57, O 2.60", "guest_moves_Å": 4.3, "film's_largest_move_Å": 0.3, "lesser_sites_passed": 2}], "film's_bonds_changed_at_the_end": "none", "lasting_change_in_the_film_eV": 0.0}}, "cell 2": {"search": "139 pulls and 9 bands met 32 sites and 7 converged saddles, in 3,726 force calls, until nothing was left to try.", "barrier_eV": {"r²SCAN": 0.27, "r²SCAN+rVV10": 0.28, "PBEsol": 0.3, "HSE06": 0.23, "DD-PBE0": 0.2}, "r²SCAN": {"lowest_site": {"film's_bonds_changed": "none", "neighbours_Å": "O 2.21, O 2.24", "cell's_moment_μB": 0, "lowest_empty_level": {"over_the_film's_valence_edge_eV": 1.83, "share_on_the_guest": 0.5}, "film's_strain_energy_eV": 0.36, "atoms_within_3.6_Å_of_the_guest_xyz": "O 0.64 -1.69 -1.29; O -0.19 1.84 1.26; O 2.26 1.80 0.43; O -1.79 -2.40 -0.79; Si 1.31 2.45 1.58; Si 1.98 -1.32 -2.21; Si -0.56 -2.73 -1.76; O -2.60 -1.45 1.43; Si -1.65 2.18 1.97; O 1.63 0.03 -3.03; O -2.13 0.80 2.62"}, "highest_top": {"distance_from_the_lowest_site_Å": 2.6, "film's_bonds_changed_since_then": "none", "neighbours_Å": "O 2.21, O 2.25", "cell's_moment_μB": 0, "lowest_empty_level": {"over_the_film's_valence_edge_eV": 1.39, "share_on_the_guest": 0.57}, "film's_strain_energy_eV": 0.35, "atoms_within_3.6_Å_of_the_guest_xyz": "O 0.95 0.34 1.97; O 0.24 -1.60 -1.56; O 0.71 0.58 -2.89; Si 0.61 -2.98 -0.70; Si 0.05 -0.90 -3.03; O -1.51 0.33 2.76; O 2.88 -1.14 0.98; Si -0.07 0.90 3.15; Si 2.48 -0.24 2.24; O -0.67 -3.34 0.24"}, "hops": [{"top_eV": 0.27, "neighbours_at_the_top_Å": "O 2.21, O 2.25", "next_site_eV": 0.14, "neighbours_there_Å": "O 2.31, O 2.44, O 2.64", "guest_moves_Å": 3.9, "film's_largest_move_Å": 0.2}, {"top_eV": 0.19, "neighbours_at_the_top_Å": "O 2.42, O 2.45, O 2.70", "next_site_eV": 0.13, "neighbours_there_Å": "O 2.44, O 2.48, O 2.55", "guest_moves_Å": 1.9, "film's_largest_move_Å": 0.2}, {"top_eV": 0.25, "neighbours_at_the_top_Å": "O 2.54, O 2.54, O 2.61, O 2.67", "next_site_eV": 0.02, "neighbours_there_Å": "O 2.38, O 2.44, O 2.50", "guest_moves_Å": 4.4, "film's_largest_move_Å": 0.2, "lesser_sites_passed": 2}, {"top_eV": 0.16, "neighbours_at_the_top_Å": "O 2.29, O 2.42, O 2.52", "next_site_eV": 0.13, "neighbours_there_Å": "O 2.37, O 2.38, O 2.59", "guest_moves_Å": 3.1, "film's_largest_move_Å": 0.3}], "film's_bonds_changed_at_the_end": "none", "lasting_change_in_the_film_eV": 0.0}}}, "run_times": ["further relaxations at one charge, in r²SCAN at the searches' cutoff, in our DFT code, 2 runs (111 atoms): 74 to 88 s each on one H100.", "a stretch of the search for hops, in r²SCAN at the searches' cutoff, in our DFT code, 2 runs (111 atoms): 300 to 404 s each on one H100.", "single points in r²SCAN, with the search for lower states, in our DFT code, 6 runs (110 to 111 atoms): 119 to 528 s each on 8 vCPUs (AMD EPYC 9755).", "single points in r²SCAN, then r²SCAN+rVV10, then PBEsol, with the search for lower states, in our DFT code, 6 runs (111 atoms): 110 to 161 s each on 8 vCPUs (AMD EPYC 9755).", "single points in HSE06, then DD-PBE0, with the search for lower states, in our DFT code, 6 runs (111 atoms): 14 to 21 s each on one H100.", "relaxations of the film with the guest taken out, in r²SCAN at the searches' cutoff, in our DFT code, 2 runs (110 atoms): 173 to 184 s each on 4 vCPUs (AMD EPYC 9755).", "single point with r²SCAN, then the RPA, in our DFT code, 3 runs (111 atoms): 54 to 56 s each on one H100."]}